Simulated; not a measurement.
{"formula": "Zr5MoRu4", "space_group": "P4/mmm", "property": "relaxed structure and formation energy", "method": {"name": "r²SCAN", "program": "dft", "known_error": "On alloys and other crystals with few anions or none in our tests, it missed measured formation enthalpies by 0.05 eV per atom and volumes by 1.5% on average. Its competing phases and elements may have used any of our builds. Put on one zero, their energies agreed within 0.13 meV per atom in nine of ten, but about one magnetic run in fifty ended in another state."}, "notes": ["A learned potential took the relaxation's first steps, and DFT finished it. No distortion of lower symmetry was looked for, except any that an order of spins or orbitals brings, so the crystal may be unstable against one.", "The hull is built from a list of measured and predicted phases of these elements, in the same method. Most of those were relaxed by a learned potential and then loosely by DFT, which in a few left the potential's cell as it was.", "In our tests the cohesive energies of 22 transition metals missed by 0.4 eV per atom on average, and a compound carries its elements' errors in proportion.", "The states at the Fermi level are averaged over about 0.1 eV.", "A label such as Zr1 counts that element's sites, in the structure's order.", "The formation energy is relative to ω-Zr (lower in r²SCAN than its usual form), bcc Mo and hcp Ru.", "Our list of phases has no other structure of this formula, so none was compared."], "structure": {"cell": {"a": 3.268, "c": 16.456}, "sites": [["Zr", "1a", 0, 0, 0], ["Zr", "2g", 0, 0, 0.1991], ["Zr", "2g", 0, 0, 0.3978], ["Mo", "1d", 0.5, 0.5, 0.5], ["Ru", "2h", 0.5, 0.5, 0.0985], ["Ru", "2h", 0.5, 0.5, 0.295]], "relaxed_in": "r²SCAN", "before_relaxation": {"source": "a calculated one from the Alexandria database", "space_group": "P4/mmm", "cell": {"a": 3.282, "c": 16.57}, "sites": [["Zr", "1a", 0, 0, 0], ["Zr", "2g", 0, 0, 0.1994], ["Zr", "2g", 0, 0, 0.3979], ["Mo", "1d", 0.5, 0.5, 0.5], ["Ru", "2h", 0.5, 0.5, 0.0985], ["Ru", "2h", 0.5, 0.5, 0.2951]]}}, "values": {"formation_energy_eV_per_atom": -0.562, "energy_above_hull_meV_per_atom": 33, "cohesive_energy_eV_per_atom": 6.49, "band_gap_eV": 0.0, "states_at_fermi_level_per_eV_per_atom": 0.47, "unenhanced_sommerfeld_coefficient_mJ_per_K2_per_mol_of_atoms": 1.11, "density_g_per_cm3": 9.04, "volume_Å3_per_atom": 17.57, "magnetic_order": "none", "dimensions_of_bonding": 3, "is_polar": false, "nearest_neighbours_Å": {"Zr–Ru": 2.8, "Zr–Mo": 2.86}, "neighbours": {"Zr1": "8 Ru at 2.82 Å and 6 Zr (4 at 3.27 and 2 at 3.28 Å)", "Zr2": "8 Ru (4 at 2.80 and 4 at 2.84 Å) and 6 Zr (5 at 3.27 and 1 at 3.28 Å)", "Zr3": "4 Mo at 2.86 Å, 4 Ru at 2.86 Å and 6 Zr (5 at 3.27 and 1 at 3.36 Å)", "Mo": "8 Zr at 2.86 Å and 4 Mo at 3.27 Å", "Ru1": "8 Zr (4 at 2.82 and 4 at 2.84 Å) and 6 Ru (1 at 3.23, 1 at 3.24 and 4 at 3.27 Å)", "Ru2": "8 Zr (4 at 2.80 and 4 at 2.86 Å) and 5 Ru (1 at 3.23 and 4 at 3.27 Å)"}, "shortest_distances_of_other_pairs_Å": {"Mo–Ru": 3.37}, "lowest_mixture_of_other_formulas": [{"formula": "ZrRu", "space_group": "Pm-3m", "share_of_atoms": 0.8, "formation_energy_eV_per_atom": -0.72, "structure_is_from": "the Materials Project"}, {"formula": "ZrMo2", "space_group": "Fd-3m", "share_of_atoms": 0.15, "formation_energy_eV_per_atom": -0.13, "structure_is_from": "the Materials Project"}, {"formula": "Zr", "share_of_atoms": 0.05}], "energy_above_that_mixture_meV_per_atom": 33}, "notes_on_the_results": {"notes": ["No lower state came from starting with parallel or opposed spins."]}, "run_times": {"relaxation_and_ground_state": ["The learned potential PET-MAD, first guess at the structure, which DFT may not use (10 atoms): 10 s on 4 vCPUs (AMD EPYC).", "r²SCAN single point, 6 runs (10 atoms): from 9 s (256 k-points, light settings) to 22 s (256 k-points, spin-polarised, light settings) on 4 vCPUs (AMD EPYC), summing to 92 s.", "r²SCAN single point, 4 runs (20 atoms, 128 k-points, spin-polarised, light settings): 16 to 35 s each on 16 vCPUs (AMD EPYC), summing to 87 s.", "r²SCAN relaxation, 2 runs (10 atoms): 9 s (256 k-points, 5 steps) and 13 s (484 k-points, 4 steps) on 16 vCPUs (AMD EPYC).", "r²SCAN single point with band energies (10 atoms, 288 k-points, bands at 141 k-points): 12 s on 16 vCPUs (AMD EPYC).", "Together these used 39 vCPU-minutes."]}}